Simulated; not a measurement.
{"formula": "BaSr2FeO5", "space_group": "Immm", "property": "surface energy and work function", "of": {"face": "(0 1 3)", "terminations": ["FeO, with O at 0.46 Å beneath it as cut", "O, with SrO at 0.78 Å beneath it as cut"]}, "method": {"name": "r²SCAN on a slab", "program": "dft", "known_error": "In our r²SCAN tests on four faces of Fe and Ni, work functions were 0.25 to 1.0 eV too low, and Fe's mean surface energy matched measurement; other magnets' are untested."}, "notes": ["The slab was started in the crystal's magnetic order, and no other was tried at the face.", "The surface stress is rough: in our test on one face of a metal, it went from 0.8 to 1.9 N/m with the mesh and the thickness.", "The moments are sizes, for each element's outermost atoms, however deep those lie. Each is within a sphere whose radius is about 0.4 of its atom's shortest bond, so a change in that bond at the face changes the value by that alone.", "The slab's two sides differ, so its energy and stress are their means, and any pair of numbers is in the order of the terminations.", "The slab's atoms weren't shaken in DFT, so any distortion that orders the orbitals at the face may have been missed. In our tests with a U on six faces whose ions have a choice of orbitals, shaking lowered two surface energies, by 12 and 23%.", "The slab is bare and stoichiometric. A learned potential (PET-OMat) chose its cut and starting positions, from which r²SCAN relaxed it, with its middle held. A reconstruction may have been missed, and no other thickness was tried.", "The remaining notes are on the crystal's structure and ground state.", "r²SCAN can choose the wrong magnetic order, or give one to a crystal that really has none."], "caution": "Some of these results are doubtful; see the notes after them.", "values": {"mean_surface_energy_J_per_m2": 0.88, "work_function_eV": [4.01, 3.76], "mean_tensile_surface_stress_averaged_over_directions_N_per_m": 0.0, "outer_atoms_move_out_from_slab_middle_A": [{"O": 0.04, "Fe": -0.23}, {"O": -0.45}], "moment_within_spheres_of_topmost_atoms_μB": [{"Fe": 3.61}, {"Fe": 2.69}], "their_moment_within_spheres_in_the_crystal_μB": [{"Fe": 3.18}, {"Fe": 3.18}]}, "structure": {"cell": {"a": 3.824, "b": 5.958, "c": 11.704}, "sites": [["Ba", "2a", 0, 0, 0], ["Sr", "4j", 0.5, 0, 0.2887], ["Fe", "2c", 0.5, 0.5, 0], ["O", "2d", 0.5, 0, 0.5], ["O", "8l", 0, 0.2312, 0.3762]], "relaxed_in": "r²SCAN", "starting_structure": "a calculated one from the Alexandria database", "slab": {"atoms": 36, "thickness_A": 13.4, "surface_cell": {"a": 3.82, "b": 10.61, "gamma": 100.4}}}, "ground_state": {"method": "r²SCAN", "program": "dft", "energy_above_hull_meV_per_atom": 45, "magnetic_order": "antiferromagnetic", "kind_of_order_is_decided_in_this_method": false}, "notes_on_the_results": {"notes": ["Those differ slightly, which adds to the error of any difference between the runs, and can by itself fail a check.", "The cut breaks 12.5 Ba–O (2.93 to 2.98 Å), 7.5 Sr–O (2.47 to 2.49 Å) and 5.0 Fe–O (1.89 to 2.11 Å) bonds per nm², for the two new faces together.", "In r²SCAN+U (U = 2.5 eV on Fe) the crystal is a metal. Here it's relaxed and cut without the U, which our slabs keep only for closed shells, or for magnets with a clear gap. The slab's d or f electrons may still have settled in other orbitals than the crystal's, which isn't checked directly.", "Another cut of this face gives 0.82 J/m².", "The remaining notes are on the crystal's structure and ground state.", "The magnetic order is undecided, since the lowest states are too close to rank with confidence.", "In its magnetic order, a distortion strains the crystal by up to 2.6% and shifts atoms by up to 0.06 Å, which is averaged out in the structure that is given.", "Without a U, the gap in r²SCAN of a compound with moments on an open d shell can be several times too narrow."]}, "run_times": {"this_property": ["The learned potential PET-OMat, first guess at the structure, which DFT may not use (36 atoms): 11 s on 4 vCPUs (AMD EPYC).", "The learned potential PET-OMat, screening and relaxations of candidate slabs, 4 runs: from 54 s (at most 96 atoms, 1 face) to 2.3 min (at most 165 atoms, 5 faces) on 16 vCPUs, summing to 6.8 min.", "r²SCAN relaxation in a fixed cell, 4 runs (spin-polarised, cell with vacuum): from 4.7 min (72 atoms, 20 k-points, 6 steps) to 13 min (72 atoms, 20 k-points, 10 steps) on 16 vCPUs (Intel Xeon), summing to 27 min.", "r²SCAN single point, 6 runs (spin-polarised): from 4.3 min (36 atoms, 540 k-points) to 9.9 min (72 atoms, 40 k-points, cell with vacuum) on 16 vCPUs (Intel Xeon), summing to 46 min.", "r²SCAN single point (72 atoms, 280 k-points, spin-polarised): 6.0 min on 32 vCPUs (Intel Xeon).", "r²SCAN single point (72 atoms, 45 k-points, spin-polarised, cell with vacuum): 17 min on 16 vCPUs (Intel Xeon).", "r²SCAN single point with band energies (72 atoms, 40 k-points, bands at 17 k-points, spin-polarised, cell with vacuum): 9.7 min on 16 vCPUs (Intel Xeon).", "Together these used 32 vCPU-hours.", "These runs were for 4 cuts of its faces together."]}}